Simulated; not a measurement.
{"formula": "BiAsO3", "space_group": "P2_1/c", "property": "refractive index and optical absorption", "method": {"name": "r²SCAN with spin–orbit coupling, by independent particles, with the shift that would give HSE06's gap without the coupling, and without excitons, local fields or phonons", "program": "dft", "known_error": "In our tests it missed 15 measured gaps of compounds of Tl, Pb or Bi by 0.4 eV on average, mostly too low, and eight refractive indices were 4% too high."}, "notes": ["Each transition is smeared by 0.1 eV, which limits how well an onset is placed.", "The remaining notes are on the crystal's structure and ground state.", "With spin–orbit coupling a gap in r²SCAN is usually too narrow, so it needn't be nearer the real one than the gap without."], "structure": {"cell": {"a": 6.751, "b": 7.445, "c": 7.624, "beta": 122.77}, "sites": [["Bi", "4e", 0.2151, 0.2107, 0.325], ["As", "4e", 0.2718, 0.6234, 0.1522], ["O", "4e", 0.0274, 0.7299, 0.5681], ["O", "4e", 0.2125, 0.0024, 0.8157], ["O", "4e", 0.4885, 0.2582, 0.1727]], "relaxed_in": "r²SCAN", "starting_structure": "a calculated one from the Alexandria database"}, "values": {"refractive_index_at_long_wavelengths": 2.25, "electronic_permittivity": 5.08, "refractive_index_at_589_nm": 2.38, "refractive_index_at_589_nm_by_polarisation": {"along b": 2.33, "at 24° from a": 2.38, "at 57° from c": 2.42}, "birefringence_at_long_wavelengths": 0.075, "birefringence_at_589_nm": 0.092, "abbe_number": 12, "onset_of_direct_absorption_at_1_per_μm_eV": 3.09, "onset_above_band_gap_eV": 0.08, "onset_of_direct_absorption_at_10_per_μm_eV": 3.55, "direct_absorption_at_589_nm_per_μm": 0, "efficiency_of_an_ideal_solar_cell_0.5_μm_thick_by_direct_absorption_percent": 3.4}, "ground_state": {"method": "r²SCAN", "program": "dft", "energy_above_hull_meV_per_atom": 52, "magnetic_order": "none"}, "notes_on_the_results": {"notes": ["Every transition is moved up by 0.60 eV, which without the coupling would make the least direct gap 3.46 eV, as in HSE06. The coupling narrows r²SCAN's least direct gap by 0.38 eV, to 2.47 eV, which the shift makes 3.08 eV. It narrows r²SCAN's band gap by 0.28 eV, and the same change turns the 3.29 eV in HSE06 into 3.01 eV.", "Some polarisation reaches 1 per μm at 3.08 eV, and at 3.22 eV all of them do, a spread of 0.15 eV. The first polarisation lies along b and the last at 9° from a, 90° apart.", "Up to 10 eV, the mean ε₂, smoothed by 0.1 eV, has peaks of 5.0 at 4.3 eV and 5.9 at 5.6 eV.", "Sunlight (AM1.5G) offers 1.8 mA/cm² above the band gap of 3.01 eV, of which a film 500 nm thick on a mirror, with no reflection at its front, absorbs 1.4 by direct transitions. With only the radiative loss of a perfect absorber with that gap, a film's efficiency would be 3.4%.", "Without the coupling, by the same functional and shift, absorption would reach 1 per μm at 3.48 eV, which is 0.19 eV above its band gap of 3.29 eV; the spread between polarisations would be 0.25 eV; the index at 589 nm would be 2.30; the Abbe number would be 16.9; a film's efficiency would be 1.2%.", "The remaining notes are on the crystal's structure and ground state.", "The crystal lies 52 meV per atom above another structure of this formula, one built by analogy with a form of SbAsO₃, in space group P2_1/c too but with its atoms arranged differently.", "Without spin–orbit coupling, a wide gap in r²SCAN of an oxide of Bi is typically within about 10% of the measured edge of absorption."]}, "run_times": {"this_property": ["r²SCAN single point (20 atoms, 36 k-points): 15 s on 4 vCPUs (AMD EPYC).", "HSE06 single point with band energies (20 atoms, 36 k-points, bands at 6 k-points): 29 s on 16 vCPUs (AMD EPYC).", "r²SCAN+SOC single point with band energies (20 atoms, 36 k-points, with a search for the band edges over many further k-points): 20 s on 16 vCPUs (AMD EPYC).", "r²SCAN+SOC single point with independent-particle optics (20 atoms, 96 k-points, 768-point k-mesh for the optics, 324 bands): 12 min on 16 vCPUs (AMD EPYC).", "r²SCAN single point with independent-particle optics (20 atoms, 96 k-points, 768-point k-mesh for the optics, 162 bands): 80 s on 16 vCPUs (AMD EPYC).", "r²SCAN single point with independent-particle optics (20 atoms, 48 k-points, 162 bands, k·p interpolation between the k-points): 86 s on 4 vCPUs (AMD EPYC).", "Together these used 3.9 vCPU-hours."]}}